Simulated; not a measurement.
{"formula": "Ti2NiPdCu2Ga2", "space_group": "P-4m2", "property": "orbital make-up of the electronic states", "method": {"name": "r²SCAN, with Löwdin's projections of the states", "program": "our DFT code", "known_error": "In our tests on 61 crystals, our DFT code and VASP agreed within 0.05 eV on a centre and 1 point on a share nine times in ten, but another choice of orbitals often changes a share by 10 to 60% of itself, and typically moves a centre by 0.1 eV, or by 0.3 for an early metal's d and 0.7 for a metal's p."}, "notes": ["Our DFT code projects the states on free atoms' orbitals, made orthogonal by Löwdin's method, and our own script averages over energy, so counts and shares are approximate.", "A shell's centre is the mean energy of the middle 80% of its filled states, over all its element's atoms, and its marks are the means around their 10% and 90% points. Its count includes its share of the bonds, so a formally empty shell has one too.", "Energies are from the Fermi level, and states are counted down to −12 eV, or −17 for Ti 3d, Ga 4s and Ga 4p. A shell may have gaps between its marks, so its centre is a mean and needn't be a level. Weight in a distant band can pull a mark far out, and the centre too.", "Densities of states are of both spins, and are converged to about 5%, except beside narrow peaks and in dips. Those at the Fermi level are averaged over about 0.1 eV, so beside a steep edge they take in its tail.", "The rest of the states lies in shells that aren't named, such as most elements' outer s, or in no orbital, as between the atoms. Most metals' empty p shells aren't projected on, so their neighbours' counts and shares take in part of that weight."], "values": {"filled_shells": {"Ti 3d": {"electrons_per_atom": 2.9, "centre_eV": -2.17, "lower_mark_eV": -5.3, "upper_mark_eV": -0.2}, "Ni 3d": {"electrons_per_atom": 8.8, "centre_eV": -2.19, "lower_mark_eV": -3.4, "upper_mark_eV": -1.0}, "Pd 4d": {"electrons_per_atom": 9.2, "centre_eV": -3.99, "lower_mark_eV": -5.4, "upper_mark_eV": -2.2}, "Cu 3d": {"electrons_per_atom": 9.7, "centre_eV": -3.55, "lower_mark_eV": -4.5, "upper_mark_eV": -2.3}, "Ga 4s": {"electrons_per_atom": 1.2, "centre_eV": -7.46, "lower_mark_eV": -9.2, "upper_mark_eV": -2.7}, "Ga 4p": {"electrons_per_atom": 2.8, "centre_eV": -3.45, "lower_mark_eV": -6.1, "upper_mark_eV": -0.7}}, "states_at_the_fermi_level_per_eV_per_atom": 0.4, "mean_states_per_eV_per_atom_in_ranges_from_the_fermi_level": {"−1.5 to 0 eV": 0.65, "−0.3 to 0 eV": 0.59, "0 to 0.3 eV": 0.28, "0 to 1.5 eV": 0.74}, "shares_at_the_fermi_level_percent": {"Ti 3d": 55, "Ga 4p": 12, "Ni 3d": 12, "Cu 3d": 8, "Pd 4d": 5, "Ga 4s": 1, "the rest": 7}, "states_at_the_fermi_level_per_eV_per_atom_of_its_element": {"Ti 3d": 0.87, "Ni 3d": 0.38, "Pd 4d": 0.16, "Cu 3d": 0.13, "Ga 4s": 0.011, "Ga 4p": 0.19}}, "structure": {"cell": {"a": 4.187, "c": 6.149}, "sites": [["Ti", "2g", 0, 0.5, 0.2367], ["Ni", "1a", 0, 0, 0], ["Pd", "1c", 0.5, 0.5, 0.5], ["Cu", "1b", 0.5, 0.5, 0], ["Cu", "1d", 0, 0, 0.5], ["Ga", "2g", 0, 0.5, 0.7611]], "relaxed_in": "r²SCAN", "starting_structure": "a calculated one from the Open Quantum Materials Database"}, "ground_state": {"method": "r²SCAN", "program": "our DFT code", "energy_above_hull_meV_per_atom": 16, "magnetic_order": "none"}, "notes_on_the_results": {"notes": ["Within 1.5 eV of the Fermi level the density of states, per eV and atom and averaged over about 0.1 eV, is highest (1.87) at +1.30 eV. Within 1.5 eV of the Fermi level it is lowest (0.23) at +0.25 eV."]}, "run_times": {"this_property": ["Our DFT code, r²SCAN single point with density of states (8 atoms, 486 k-points, 2,816-point k-mesh for the density of states): 34 s on 16 vCPUs (AMD EPYC)."]}}